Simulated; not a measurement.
{"series": "Oxygen vacancies in amorphous In–Ga–Zn oxides with In:Zn = 1:1", "what_changes": "Ga's share of the cations, and the rate of cooling where the members' names differ in it", "about": "These values are gathered from the members' own records, and the series may have further members that aren't given here. A pair of members is compared in the methods that have both. The methods disagree on it if two put it in opposite orders, each by more than any stated margin, and it's otherwise too close to tell if one is within that margin. Signs are counted likewise. A percentage is null where the mean size is within the margin. Agreement between methods doesn't show that they're right.", "quantities": [{"quantity": "the share of sites that aren't at charge +2 with the Fermi level at the conduction edge, before any hop, in %", "methods_and_checks": ["Plane-wave PAW DFT, in periodic amorphous cells of about 72 metal atoms that a learned potential quenched and r²SCAN relaxed. r²SCAN found the structures, and the hybrids are single points there. DD-PBE0 has 1/ε∞ of exact exchange, and HISS is a double range-separated hybrid. \"HSE06, relaxed\" is no single point, but has each structure converged again in HSE06. At each charge DFT relaxed starting structures about the site, and for a full shell that stayed there a learned potential proposed more. The lowest form at the site was taken, which needn't be the lowest in the cell. Where hops were searched, it then settled, step by step, into any lower minimum that it reaches with its electrons kept, either over less than 0.2 eV or, if that minimum is no hop away, by a way no higher than its lowest hop. Values are for the settled form unless they say otherwise. A vacancy lies at that O site of the perfect film which is left over when all O are matched to those by the least movement, so it can move while trapped electrons stay on some of the same metals. An ionised one often settles at another site, and its main level then includes that move. Annealing, which wasn't done, would let an ionised one find lower sites and the glass close up further about it, and so raise its levels. A formation energy has the Fermi level at the conduction edge, counts O from ½O₂ and H from ½H₂ at rest, and has Kumagai and Oba's correction for a charge's images. A level (q/q′) is the Fermi level at which those charges tie. Levels are counted from the same method's conduction edge in the perfect cell, with its atoms at rest, so a negative one is in the gap and a positive one in the band. A site that traps nothing in r²SCAN counts as a donor in the hybrids too, in which no search was made. From each method's conduction edge, 29 levels lay on average 0.57 eV higher in r²SCAN than in the RPA with G₀W₀'s edge, and 0.40 higher in HSE06 (19 and 14% of G₀W₀'s gap). DD-PBE0's and HISS's differed from the RPA's by 2 and 5% of it (root mean squares), though their gaps are 17% wider. In a larger sample r²SCAN's offset from the RPA was about 60% greater in Ga₂O₃ than in In-rich films, and HSE06's 35% (from seven and eight levels), so both probably understate a fall in levels with Ga. Shallow forms may ionise in a larger cell, and are commonest in films with little Ga. We found no measured thermodynamic level or formation energy of this defect in an amorphous film, so those and their trends with composition are unchecked. In crystalline ZnO, each method makes the vacancy deep, with no stable +1 charge, as is observed. Its filled level's depth there was 32% (1.0 eV) less than its absorption peak's energy in HSE06, which misses our bar of 0.8 eV, and 9 to 11% less in DD-PBE0 and HISS. With no bar set, 53 neutral vacancies' filled levels in amorphous InGaZnO₄ were compared with the mean optical depths of states in two sorts of transistor, which were put down to vacancies only by comparison with DFT. On average HSE06's were 17 and 31% too shallow, DD-PBE0's 36 and 13% too deep, and HISS's within 15%. HSE06's gap of amorphous InGaZnO₄ is 21% under measured ones, and DD-PBE0's and HISS's are 8 to 9% over."], "members": [{"member": "In:Ga:Zn = 1:0:1, cooled at 10 K/ps", "note": "Of 28 sites.", "r²SCAN": 7.0, "HSE06": 21.0, "DD-PBE0": 39.0, "HISS": 39.0}, {"member": "In:Ga:Zn = 2:1:2, cooled at 10 K/ps", "note": "Of 28 sites.", "r²SCAN": 11.0, "HSE06": 18.0, "DD-PBE0": 46.0, "HISS": 32.0}, {"member": "In:Ga:Zn = 1:1:1, cooled at 10 K/ps", "note": "Of 64 sites.", "r²SCAN": 14.0, "HSE06": 34.0, "DD-PBE0": 73.0, "HISS": 59.0}, {"member": "In:Ga:Zn = 1:2:1, cooled at 10 K/ps", "note": "Of 32 sites.", "r²SCAN": 41.0, "HSE06": 56.0, "DD-PBE0": 91.0, "HISS": 84.0}, {"member": "In:Ga:Zn = 1:4:1, cooled at 10 K/ps", "note": "Of 32 sites.", "r²SCAN": 50.0, "HSE06": 62.0, "DD-PBE0": 100.0, "HISS": 88.0}], "agreement": {"margin": 13.0, "all methods": {"on_each_member's_sign": {"agree": 3, "disagree": 0, "too_close_to_tell": 2}, "on_each_pair's_order": {"agree": 6, "disagree": 0, "too_close_to_tell": 4}}, "HSE06 against r²SCAN": {"on_each_member's_sign": {"agree": 3, "disagree": 0, "too_close_to_tell": 2}, "on_each_pair's_order": {"agree": 6, "disagree": 0, "too_close_to_tell": 4}, "mean_difference": 13.6, "mean_absolute_difference_as_percent_of_the_mean_size": 55.3, "mean_absolute_difference_in_changes_between_members_as_percent_of_their_mean_size": 25.0}, "DD-PBE0 against r²SCAN": {"on_each_member's_sign": {"agree": 3, "disagree": 0, "too_close_to_tell": 2}, "on_each_pair's_order": {"agree": 6, "disagree": 0, "too_close_to_tell": 4}, "mean_difference": 45.2, "mean_absolute_difference_as_percent_of_the_mean_size": 183.7, "mean_absolute_difference_in_changes_between_members_as_percent_of_their_mean_size": 59.5}, "HISS against r²SCAN": {"on_each_member's_sign": {"agree": 3, "disagree": 0, "too_close_to_tell": 2}, "on_each_pair's_order": {"agree": 6, "disagree": 0, "too_close_to_tell": 4}, "mean_difference": 35.8, "mean_absolute_difference_as_percent_of_the_mean_size": 145.5, "mean_absolute_difference_in_changes_between_members_as_percent_of_their_mean_size": 50.9}}}, {"quantity": "the mean over sites of the level (+2/0) from the conduction edge, in eV", "methods_and_checks": ["Plane-wave PAW DFT, in periodic amorphous cells of about 72 metal atoms that a learned potential quenched and r²SCAN relaxed. r²SCAN found the structures, and the hybrids are single points there. DD-PBE0 has 1/ε∞ of exact exchange, and HISS is a double range-separated hybrid. \"HSE06, relaxed\" is no single point, but has each structure converged again in HSE06. At each charge DFT relaxed starting structures about the site, and for a full shell that stayed there a learned potential proposed more. The lowest form at the site was taken, which needn't be the lowest in the cell. Where hops were searched, it then settled, step by step, into any lower minimum that it reaches with its electrons kept, either over less than 0.2 eV or, if that minimum is no hop away, by a way no higher than its lowest hop. Values are for the settled form unless they say otherwise. A vacancy lies at that O site of the perfect film which is left over when all O are matched to those by the least movement, so it can move while trapped electrons stay on some of the same metals. An ionised one often settles at another site, and its main level then includes that move. Annealing, which wasn't done, would let an ionised one find lower sites and the glass close up further about it, and so raise its levels. A formation energy has the Fermi level at the conduction edge, counts O from ½O₂ and H from ½H₂ at rest, and has Kumagai and Oba's correction for a charge's images. A level (q/q′) is the Fermi level at which those charges tie. Levels are counted from the same method's conduction edge in the perfect cell, with its atoms at rest, so a negative one is in the gap and a positive one in the band. A site that has no such form, as one that traps nothing, has no value. Two sites of a cell that give the same values, as where they lead to one form, count once. The methods share their sites, so they can agree on a difference that is only the sites' scatter, and the margin is only about one standard error of a difference. From each method's conduction edge, 29 levels lay on average 0.57 eV higher in r²SCAN than in the RPA with G₀W₀'s edge, and 0.40 higher in HSE06 (19 and 14% of G₀W₀'s gap). DD-PBE0's and HISS's differed from the RPA's by 2 and 5% of it (root mean squares), though their gaps are 17% wider. In a larger sample r²SCAN's offset from the RPA was about 60% greater in Ga₂O₃ than in In-rich films, and HSE06's 35% (from seven and eight levels), so both probably understate a fall in levels with Ga. Shallow forms may ionise in a larger cell, and are commonest in films with little Ga. We found no measured thermodynamic level or formation energy of this defect in an amorphous film, so those and their trends with composition are unchecked. In crystalline ZnO, each method makes the vacancy deep, with no stable +1 charge, as is observed. Its filled level's depth there was 32% (1.0 eV) less than its absorption peak's energy in HSE06, which misses our bar of 0.8 eV, and 9 to 11% less in DD-PBE0 and HISS. With no bar set, 53 neutral vacancies' filled levels in amorphous InGaZnO₄ were compared with the mean optical depths of states in two sorts of transistor, which were put down to vacancies only by comparison with DFT. On average HSE06's were 17 and 31% too shallow, DD-PBE0's 36 and 13% too deep, and HISS's within 15%. HSE06's gap of amorphous InGaZnO₄ is 21% under measured ones, and DD-PBE0's and HISS's are 8 to 9% over."], "members": [{"member": "In:Ga:Zn = 1:0:1, cooled at 10 K/ps", "note": "Over 24 of 28 sites, with a standard error of about 0.07. It leaves out the 3 at which r²SCAN traps nothing, and so is probably too deep for the film as a whole. At 6 of those 24 sites it rests on a form that is shallow in r²SCAN, with a filled level over the conduction edge or within 0.3 eV of it, and half or more of such forms ionised in a larger cell.", "r²SCAN": 0.48, "HSE06": 0.3, "DD-PBE0": 0.01, "HISS": 0.01, "HSE06, relaxed": 0.27}, {"member": "In:Ga:Zn = 2:1:2, cooled at 10 K/ps", "note": "Over 27 of 28 sites, with a standard error of about 0.08. It leaves out the 1 at which r²SCAN traps nothing, and so is probably too deep for the film as a whole. At 5 of those 27 sites it rests on a form that is shallow in r²SCAN, with a filled level over the conduction edge or within 0.3 eV of it, and half or more of such forms ionised in a larger cell.", "r²SCAN": 0.56, "HSE06": 0.38, "DD-PBE0": 0.03, "HISS": 0.11, "HSE06, relaxed": 0.35}, {"member": "In:Ga:Zn = 1:1:1, cooled at 10 K/ps", "note": "Over 64 of 64 sites, with a standard error of about 0.04. At 6 of those 64 sites it rests on a form that is shallow in r²SCAN, with a filled level over the conduction edge or within 0.3 eV of it, and half or more of such forms ionised in a larger cell.", "r²SCAN": 0.36, "HSE06": 0.16, "DD-PBE0": -0.23, "HISS": -0.13, "HSE06, relaxed": 0.13}, {"member": "In:Ga:Zn = 1:2:1, cooled at 10 K/ps", "note": "Over 31 of 32 sites, with a standard error of about 0.08.", "r²SCAN": 0.09, "HSE06": -0.12, "DD-PBE0": -0.56, "HISS": -0.43, "HSE06, relaxed": -0.16}, {"member": "In:Ga:Zn = 1:4:1, cooled at 10 K/ps", "note": "Over 32 of 32 sites, with a standard error of about 0.07. At 1 of those 32 sites it rests on a form that is shallow in r²SCAN, with a filled level over the conduction edge or within 0.3 eV of it, and half or more of such forms ionised in a larger cell.", "r²SCAN": 0.04, "HSE06": -0.17, "DD-PBE0": -0.63, "HISS": -0.48, "HSE06, relaxed": -0.2}], "agreement": {"margin": 0.11, "all methods": {"on_each_member's_sign": {"agree": 0, "disagree": 1, "too_close_to_tell": 4}, "on_each_pair's_order": {"agree": 8, "disagree": 0, "too_close_to_tell": 2}}, "HSE06 against r²SCAN": {"on_each_member's_sign": {"agree": 3, "disagree": 0, "too_close_to_tell": 2}, "on_each_pair's_order": {"agree": 8, "disagree": 0, "too_close_to_tell": 2}, "mean_difference": -0.196, "mean_absolute_difference_as_percent_of_the_mean_size": 64.1, "mean_absolute_difference_in_changes_between_members_as_percent_of_their_mean_size": 6.3}, "DD-PBE0 against r²SCAN": {"on_each_member's_sign": {"agree": 0, "disagree": 1, "too_close_to_tell": 4}, "on_each_pair's_order": {"agree": 8, "disagree": 0, "too_close_to_tell": 2}, "mean_difference": -0.582, "mean_absolute_difference_as_percent_of_the_mean_size": 190.2, "mean_absolute_difference_in_changes_between_members_as_percent_of_their_mean_size": 36.4}, "HISS against r²SCAN": {"on_each_member's_sign": {"agree": 0, "disagree": 1, "too_close_to_tell": 4}, "on_each_pair's_order": {"agree": 8, "disagree": 0, "too_close_to_tell": 2}, "mean_difference": -0.49, "mean_absolute_difference_as_percent_of_the_mean_size": 160.1, "mean_absolute_difference_in_changes_between_members_as_percent_of_their_mean_size": 13.3}, "HSE06, relaxed against r²SCAN": {"on_each_member's_sign": {"agree": 3, "disagree": 0, "too_close_to_tell": 2}, "on_each_pair's_order": {"agree": 8, "disagree": 0, "too_close_to_tell": 2}, "mean_difference": -0.228, "mean_absolute_difference_as_percent_of_the_mean_size": 74.5, "mean_absolute_difference_in_changes_between_members_as_percent_of_their_mean_size": 7.7}}}, {"quantity": "the mean over sites of the level (+2/0) from the conduction edge once each charge has made the most downhill of its lowest few hops, if any, in eV", "methods_and_checks": ["Plane-wave PAW DFT, in periodic amorphous cells of about 72 metal atoms that a learned potential quenched and r²SCAN relaxed. r²SCAN found the structures, and the hybrids are single points there. DD-PBE0 has 1/ε∞ of exact exchange, and HISS is a double range-separated hybrid. \"HSE06, relaxed\" is no single point, but has each structure converged again in HSE06. At each charge DFT relaxed starting structures about the site, and for a full shell that stayed there a learned potential proposed more. The lowest form at the site was taken, which needn't be the lowest in the cell. Where hops were searched, it then settled, step by step, into any lower minimum that it reaches with its electrons kept, either over less than 0.2 eV or, if that minimum is no hop away, by a way no higher than its lowest hop. Values are for the settled form unless they say otherwise. A vacancy lies at that O site of the perfect film which is left over when all O are matched to those by the least movement, so it can move while trapped electrons stay on some of the same metals. An ionised one often settles at another site, and its main level then includes that move. Annealing, which wasn't done, would let an ionised one find lower sites and the glass close up further about it, and so raise its levels. A formation energy has the Fermi level at the conduction edge, counts O from ½O₂ and H from ½H₂ at rest, and has Kumagai and Oba's correction for a charge's images. A level (q/q′) is the Fermi level at which those charges tie. Levels are counted from the same method's conduction edge in the perfect cell, with its atoms at rest, so a negative one is in the gap and a positive one in the band. A site that has no such form, as one that traps nothing, has no value. Two sites of a cell that give the same values, as where they lead to one form, count once. The methods share their sites, so they can agree on a difference that is only the sites' scatter, and the margin is only about one standard error of a difference. From each method's conduction edge, 29 levels lay on average 0.57 eV higher in r²SCAN than in the RPA with G₀W₀'s edge, and 0.40 higher in HSE06 (19 and 14% of G₀W₀'s gap). DD-PBE0's and HISS's differed from the RPA's by 2 and 5% of it (root mean squares), though their gaps are 17% wider. In a larger sample r²SCAN's offset from the RPA was about 60% greater in Ga₂O₃ than in In-rich films, and HSE06's 35% (from seven and eight levels), so both probably understate a fall in levels with Ga. Shallow forms may ionise in a larger cell, and are commonest in films with little Ga. We found no measured thermodynamic level or formation energy of this defect in an amorphous film, so those and their trends with composition are unchecked. In crystalline ZnO, each method makes the vacancy deep, with no stable +1 charge, as is observed. Its filled level's depth there was 32% (1.0 eV) less than its absorption peak's energy in HSE06, which misses our bar of 0.8 eV, and 9 to 11% less in DD-PBE0 and HISS. With no bar set, 53 neutral vacancies' filled levels in amorphous InGaZnO₄ were compared with the mean optical depths of states in two sorts of transistor, which were put down to vacancies only by comparison with DFT. On average HSE06's were 17 and 31% too shallow, DD-PBE0's 36 and 13% too deep, and HISS's within 15%. HSE06's gap of amorphous InGaZnO₄ is 21% under measured ones, and DD-PBE0's and HISS's are 8 to 9% over."], "members": [{"member": "In:Ga:Zn = 1:0:1, cooled at 10 K/ps", "note": "Over 21 of 28 sites, with a standard error of about 0.07. It leaves out the 3 at which r²SCAN traps nothing, and so is probably too deep for the film as a whole. At 5 of those 21 sites it rests on a form that is shallow in r²SCAN, with a filled level over the conduction edge or within 0.3 eV of it, and half or more of such forms ionised in a larger cell.", "r²SCAN": 0.64, "HSE06": 0.47, "DD-PBE0": 0.18, "HISS": 0.19, "HSE06, relaxed": 0.44}, {"member": "In:Ga:Zn = 2:1:2, cooled at 10 K/ps", "note": "Over 24 of 28 sites, with a standard error of about 0.07. It leaves out the 1 at which r²SCAN traps nothing, and so is probably too deep for the film as a whole. At 3 of those 24 sites it rests on a form that is shallow in r²SCAN, with a filled level over the conduction edge or within 0.3 eV of it, and half or more of such forms ionised in a larger cell.", "r²SCAN": 0.68, "HSE06": 0.5, "DD-PBE0": 0.15, "HISS": 0.23, "HSE06, relaxed": 0.47}, {"member": "In:Ga:Zn = 1:1:1, cooled at 10 K/ps", "note": "Over 60 of 64 sites, with a standard error of about 0.04. At 4 of those 60 sites it rests on a form that is shallow in r²SCAN, with a filled level over the conduction edge or within 0.3 eV of it, and half or more of such forms ionised in a larger cell.", "r²SCAN": 0.47, "HSE06": 0.27, "DD-PBE0": -0.13, "HISS": -0.04, "HSE06, relaxed": 0.24}, {"member": "In:Ga:Zn = 1:2:1, cooled at 10 K/ps", "note": "Over 31 of 32 sites, with a standard error of about 0.06.", "r²SCAN": 0.39, "HSE06": 0.18, "DD-PBE0": -0.25, "HISS": -0.11, "HSE06, relaxed": 0.15}, {"member": "In:Ga:Zn = 1:4:1, cooled at 10 K/ps", "note": "Over 30 of 32 sites, with a standard error of about 0.06. At 1 of those 30 sites it rests on a form that is shallow in r²SCAN, with a filled level over the conduction edge or within 0.3 eV of it, and half or more of such forms ionised in a larger cell.", "r²SCAN": 0.11, "HSE06": -0.11, "DD-PBE0": -0.57, "HISS": -0.42, "HSE06, relaxed": -0.14}], "agreement": {"margin": 0.1, "all methods": {"on_each_member's_sign": {"agree": 2, "disagree": 3}, "on_each_pair's_order": {"agree": 8, "disagree": 0, "too_close_to_tell": 2}}, "HSE06 against r²SCAN": {"on_each_member's_sign": {"agree": 4, "disagree": 1}, "on_each_pair's_order": {"agree": 8, "disagree": 0, "too_close_to_tell": 2}, "mean_difference": -0.196, "mean_absolute_difference_as_percent_of_the_mean_size": 42.8, "mean_absolute_difference_in_changes_between_members_as_percent_of_their_mean_size": 9.4}, "DD-PBE0 against r²SCAN": {"on_each_member's_sign": {"agree": 2, "disagree": 3}, "on_each_pair's_order": {"agree": 8, "disagree": 0, "too_close_to_tell": 2}, "mean_difference": -0.582, "mean_absolute_difference_as_percent_of_the_mean_size": 127.1, "mean_absolute_difference_in_changes_between_members_as_percent_of_their_mean_size": 39.6}, "HISS against r²SCAN": {"on_each_member's_sign": {"agree": 2, "disagree": 2, "too_close_to_tell": 1}, "on_each_pair's_order": {"agree": 8, "disagree": 0, "too_close_to_tell": 2}, "mean_difference": -0.488, "mean_absolute_difference_as_percent_of_the_mean_size": 106.6, "mean_absolute_difference_in_changes_between_members_as_percent_of_their_mean_size": 15.8}, "HSE06, relaxed against r²SCAN": {"on_each_member's_sign": {"agree": 4, "disagree": 1}, "on_each_pair's_order": {"agree": 8, "disagree": 0, "too_close_to_tell": 2}, "mean_difference": -0.226, "mean_absolute_difference_as_percent_of_the_mean_size": 49.3, "mean_absolute_difference_in_changes_between_members_as_percent_of_their_mean_size": 9.4}}}, {"quantity": "the mean over sites of the level (+2/0) from the conduction edge with both charges at the chosen site, before any settling elsewhere, in eV", "methods_and_checks": ["Plane-wave PAW DFT, in periodic amorphous cells of about 72 metal atoms that a learned potential quenched and r²SCAN relaxed. r²SCAN found the structures, and the hybrids are single points there. DD-PBE0 has 1/ε∞ of exact exchange, and HISS is a double range-separated hybrid. \"HSE06, relaxed\" is no single point, but has each structure converged again in HSE06. At each charge DFT relaxed starting structures about the site, and for a full shell that stayed there a learned potential proposed more. The lowest form at the site was taken, which needn't be the lowest in the cell. Where hops were searched, it then settled, step by step, into any lower minimum that it reaches with its electrons kept, either over less than 0.2 eV or, if that minimum is no hop away, by a way no higher than its lowest hop. Values are for the settled form unless they say otherwise. A vacancy lies at that O site of the perfect film which is left over when all O are matched to those by the least movement, so it can move while trapped electrons stay on some of the same metals. An ionised one often settles at another site, and its main level then includes that move. Annealing, which wasn't done, would let an ionised one find lower sites and the glass close up further about it, and so raise its levels. A formation energy has the Fermi level at the conduction edge, counts O from ½O₂ and H from ½H₂ at rest, and has Kumagai and Oba's correction for a charge's images. A level (q/q′) is the Fermi level at which those charges tie. Levels are counted from the same method's conduction edge in the perfect cell, with its atoms at rest, so a negative one is in the gap and a positive one in the band. A site that has no such form, as one that traps nothing, has no value. Two sites of a cell that give the same values, as where they lead to one form, count once. The methods share their sites, so they can agree on a difference that is only the sites' scatter, and the margin is only about one standard error of a difference. From each method's conduction edge, 29 levels lay on average 0.57 eV higher in r²SCAN than in the RPA with G₀W₀'s edge, and 0.40 higher in HSE06 (19 and 14% of G₀W₀'s gap). DD-PBE0's and HISS's differed from the RPA's by 2 and 5% of it (root mean squares), though their gaps are 17% wider. In a larger sample r²SCAN's offset from the RPA was about 60% greater in Ga₂O₃ than in In-rich films, and HSE06's 35% (from seven and eight levels), so both probably understate a fall in levels with Ga. Shallow forms may ionise in a larger cell, and are commonest in films with little Ga. We found no measured thermodynamic level or formation energy of this defect in an amorphous film, so those and their trends with composition are unchecked. In crystalline ZnO, each method makes the vacancy deep, with no stable +1 charge, as is observed. Its filled level's depth there was 32% (1.0 eV) less than its absorption peak's energy in HSE06, which misses our bar of 0.8 eV, and 9 to 11% less in DD-PBE0 and HISS. With no bar set, 53 neutral vacancies' filled levels in amorphous InGaZnO₄ were compared with the mean optical depths of states in two sorts of transistor, which were put down to vacancies only by comparison with DFT. On average HSE06's were 17 and 31% too shallow, DD-PBE0's 36 and 13% too deep, and HISS's within 15%. HSE06's gap of amorphous InGaZnO₄ is 21% under measured ones, and DD-PBE0's and HISS's are 8 to 9% over."], "members": [{"member": "In:Ga:Zn = 1:0:1, cooled at 10 K/ps", "note": "Over 23 of 28 sites, with a standard error of about 0.06. It leaves out the 3 at which r²SCAN traps nothing, and so is probably too deep for the film as a whole. At 5 of those 23 sites it rests on a form that is shallow in r²SCAN, with a filled level over the conduction edge or within 0.3 eV of it, and half or more of such forms ionised in a larger cell.", "r²SCAN": 0.32, "HSE06": 0.13, "DD-PBE0": -0.16, "HISS": -0.18, "HSE06, relaxed": 0.1}, {"member": "In:Ga:Zn = 2:1:2, cooled at 10 K/ps", "note": "Over 24 of 28 sites, with a standard error of about 0.06. It leaves out the 1 at which r²SCAN traps nothing, and so is probably too deep for the film as a whole. At 5 of those 24 sites it rests on a form that is shallow in r²SCAN, with a filled level over the conduction edge or within 0.3 eV of it, and half or more of such forms ionised in a larger cell.", "r²SCAN": 0.18, "HSE06": -0.01, "DD-PBE0": -0.36, "HISS": -0.31, "HSE06, relaxed": -0.04}, {"member": "In:Ga:Zn = 1:1:1, cooled at 10 K/ps", "note": "Over 61 of 64 sites, with a standard error of about 0.04. At 6 of those 61 sites it rests on a form that is shallow in r²SCAN, with a filled level over the conduction edge or within 0.3 eV of it, and half or more of such forms ionised in a larger cell.", "r²SCAN": 0.19, "HSE06": -0.01, "DD-PBE0": -0.4, "HISS": -0.31, "HSE06, relaxed": -0.04}, {"member": "In:Ga:Zn = 1:2:1, cooled at 10 K/ps", "note": "Over 31 of 32 sites, with a standard error of about 0.06.", "r²SCAN": -0.07, "HSE06": -0.29, "DD-PBE0": -0.72, "HISS": -0.61, "HSE06, relaxed": -0.32}, {"member": "In:Ga:Zn = 1:4:1, cooled at 10 K/ps", "note": "Over 31 of 32 sites, with a standard error of about 0.07. At 1 of those 31 sites it rests on a form that is shallow in r²SCAN, with a filled level over the conduction edge or within 0.3 eV of it, and half or more of such forms ionised in a larger cell.", "r²SCAN": -0.11, "HSE06": -0.33, "DD-PBE0": -0.79, "HISS": -0.66, "HSE06, relaxed": -0.36}], "agreement": {"margin": 0.1, "all methods": {"on_each_member's_sign": {"agree": 1, "disagree": 3, "too_close_to_tell": 1}, "on_each_pair's_order": {"agree": 8, "disagree": 0, "too_close_to_tell": 2}}, "HSE06 against r²SCAN": {"on_each_member's_sign": {"agree": 2, "disagree": 0, "too_close_to_tell": 3}, "on_each_pair's_order": {"agree": 8, "disagree": 0, "too_close_to_tell": 2}, "mean_difference": -0.204, "mean_absolute_difference_as_percent_of_the_mean_size": 117.2, "mean_absolute_difference_in_changes_between_members_as_percent_of_their_mean_size": 8.0}, "DD-PBE0 against r²SCAN": {"on_each_member's_sign": {"agree": 1, "disagree": 3, "too_close_to_tell": 1}, "on_each_pair's_order": {"agree": 8, "disagree": 0, "too_close_to_tell": 2}, "mean_difference": -0.588, "mean_absolute_difference_as_percent_of_the_mean_size": 337.9, "mean_absolute_difference_in_changes_between_members_as_percent_of_their_mean_size": 45.5}, "HISS against r²SCAN": {"on_each_member's_sign": {"agree": 1, "disagree": 3, "too_close_to_tell": 1}, "on_each_pair's_order": {"agree": 8, "disagree": 0, "too_close_to_tell": 2}, "mean_difference": -0.516, "mean_absolute_difference_as_percent_of_the_mean_size": 296.6, "mean_absolute_difference_in_changes_between_members_as_percent_of_their_mean_size": 14.3}, "HSE06, relaxed against r²SCAN": {"on_each_member's_sign": {"agree": 1, "disagree": 0, "too_close_to_tell": 4}, "on_each_pair's_order": {"agree": 8, "disagree": 0, "too_close_to_tell": 2}, "mean_difference": -0.234, "mean_absolute_difference_as_percent_of_the_mean_size": 134.5, "mean_absolute_difference_in_changes_between_members_as_percent_of_their_mean_size": 8.0}}}, {"quantity": "the mean over sites of the formation energy at charge +2, in eV", "methods_and_checks": ["Plane-wave PAW DFT, in periodic amorphous cells of about 72 metal atoms that a learned potential quenched and r²SCAN relaxed. r²SCAN found the structures, and the hybrids are single points there. DD-PBE0 has 1/ε∞ of exact exchange, and HISS is a double range-separated hybrid. \"HSE06, relaxed\" is no single point, but has each structure converged again in HSE06. At each charge DFT relaxed starting structures about the site, and for a full shell that stayed there a learned potential proposed more. The lowest form at the site was taken, which needn't be the lowest in the cell. Where hops were searched, it then settled, step by step, into any lower minimum that it reaches with its electrons kept, either over less than 0.2 eV or, if that minimum is no hop away, by a way no higher than its lowest hop. Values are for the settled form unless they say otherwise. A vacancy lies at that O site of the perfect film which is left over when all O are matched to those by the least movement, so it can move while trapped electrons stay on some of the same metals. An ionised one often settles at another site, and its main level then includes that move. Annealing, which wasn't done, would let an ionised one find lower sites and the glass close up further about it, and so raise its levels. A formation energy has the Fermi level at the conduction edge, counts O from ½O₂ and H from ½H₂ at rest, and has Kumagai and Oba's correction for a charge's images. A level (q/q′) is the Fermi level at which those charges tie. Levels are counted from the same method's conduction edge in the perfect cell, with its atoms at rest, so a negative one is in the gap and a positive one in the band. A site that has no such form, as one that traps nothing, has no value. Two sites of a cell that give the same values, as where they lead to one form, count once. The methods share their sites, so they can agree on a difference that is only the sites' scatter, and the margin is only about one standard error of a difference. From each method's conduction edge, 29 levels lay on average 0.57 eV higher in r²SCAN than in the RPA with G₀W₀'s edge, and 0.40 higher in HSE06 (19 and 14% of G₀W₀'s gap). DD-PBE0's and HISS's differed from the RPA's by 2 and 5% of it (root mean squares), though their gaps are 17% wider. In a larger sample r²SCAN's offset from the RPA was about 60% greater in Ga₂O₃ than in In-rich films, and HSE06's 35% (from seven and eight levels), so both probably understate a fall in levels with Ga. Shallow forms may ionise in a larger cell, and are commonest in films with little Ga. We found no measured thermodynamic level or formation energy of this defect in an amorphous film, so those and their trends with composition are unchecked. In crystalline ZnO, each method makes the vacancy deep, with no stable +1 charge, as is observed. Its filled level's depth there was 32% (1.0 eV) less than its absorption peak's energy in HSE06, which misses our bar of 0.8 eV, and 9 to 11% less in DD-PBE0 and HISS. With no bar set, 53 neutral vacancies' filled levels in amorphous InGaZnO₄ were compared with the mean optical depths of states in two sorts of transistor, which were put down to vacancies only by comparison with DFT. On average HSE06's were 17 and 31% too shallow, DD-PBE0's 36 and 13% too deep, and HISS's within 15%. HSE06's gap of amorphous InGaZnO₄ is 21% under measured ones, and DD-PBE0's and HISS's are 8 to 9% over."], "members": [{"member": "In:Ga:Zn = 1:0:1, cooled at 10 K/ps", "note": "Over 27 of 28 sites, with a standard error of about 0.13.", "r²SCAN": 2.35, "HSE06": 2.47, "DD-PBE0": 3.07, "HISS": 3.52, "HSE06, relaxed": 2.53}, {"member": "In:Ga:Zn = 2:1:2, cooled at 10 K/ps", "note": "Over 28 of 28 sites, with a standard error of about 0.12.", "r²SCAN": 2.55, "HSE06": 2.71, "DD-PBE0": 3.45, "HISS": 3.69, "HSE06, relaxed": 2.76}, {"member": "In:Ga:Zn = 1:1:1, cooled at 10 K/ps", "note": "Over 64 of 64 sites, with a standard error of about 0.08.", "r²SCAN": 2.97, "HSE06": 3.18, "DD-PBE0": 4.03, "HISS": 4.21, "HSE06, relaxed": 3.24}, {"member": "In:Ga:Zn = 1:2:1, cooled at 10 K/ps", "note": "Over 31 of 32 sites, with a standard error of about 0.15.", "r²SCAN": 3.61, "HSE06": 3.84, "DD-PBE0": 4.78, "HISS": 4.87, "HSE06, relaxed": 3.9}, {"member": "In:Ga:Zn = 1:4:1, cooled at 10 K/ps", "note": "Over 32 of 32 sites, with a standard error of about 0.12.", "r²SCAN": 3.8, "HSE06": 4.04, "DD-PBE0": 5.05, "HISS": 5.09, "HSE06, relaxed": 4.1}], "agreement": {"margin": 0.21, "all methods": {"on_each_member's_sign": {"agree": 5, "disagree": 0}, "on_each_pair's_order": {"agree": 8, "disagree": 0, "too_close_to_tell": 2}}, "HSE06 against r²SCAN": {"on_each_member's_sign": {"agree": 5, "disagree": 0}, "on_each_pair's_order": {"agree": 8, "disagree": 0, "too_close_to_tell": 2}, "mean_difference": 0.192, "mean_absolute_difference_as_percent_of_the_mean_size": 6.3, "mean_absolute_difference_in_changes_between_members_as_percent_of_their_mean_size": 7.8}, "DD-PBE0 against r²SCAN": {"on_each_member's_sign": {"agree": 5, "disagree": 0}, "on_each_pair's_order": {"agree": 8, "disagree": 0, "too_close_to_tell": 2}, "mean_difference": 1.02, "mean_absolute_difference_as_percent_of_the_mean_size": 33.4, "mean_absolute_difference_in_changes_between_members_as_percent_of_their_mean_size": 33.6}, "HISS against r²SCAN": {"on_each_member's_sign": {"agree": 5, "disagree": 0}, "on_each_pair's_order": {"agree": 8, "disagree": 0, "too_close_to_tell": 2}, "mean_difference": 1.22, "mean_absolute_difference_as_percent_of_the_mean_size": 39.9, "mean_absolute_difference_in_changes_between_members_as_percent_of_their_mean_size": 9.8}, "HSE06, relaxed against r²SCAN": {"on_each_member's_sign": {"agree": 5, "disagree": 0}, "on_each_pair's_order": {"agree": 8, "disagree": 0, "too_close_to_tell": 2}, "mean_difference": 0.25, "mean_absolute_difference_as_percent_of_the_mean_size": 8.2, "mean_absolute_difference_in_changes_between_members_as_percent_of_their_mean_size": 8.1}}}, {"quantity": "the mean over sites of the formation energy at charge 0, in eV", "methods_and_checks": ["Plane-wave PAW DFT, in periodic amorphous cells of about 72 metal atoms that a learned potential quenched and r²SCAN relaxed. r²SCAN found the structures, and the hybrids are single points there. DD-PBE0 has 1/ε∞ of exact exchange, and HISS is a double range-separated hybrid. \"HSE06, relaxed\" is no single point, but has each structure converged again in HSE06. At each charge DFT relaxed starting structures about the site, and for a full shell that stayed there a learned potential proposed more. The lowest form at the site was taken, which needn't be the lowest in the cell. Where hops were searched, it then settled, step by step, into any lower minimum that it reaches with its electrons kept, either over less than 0.2 eV or, if that minimum is no hop away, by a way no higher than its lowest hop. Values are for the settled form unless they say otherwise. A vacancy lies at that O site of the perfect film which is left over when all O are matched to those by the least movement, so it can move while trapped electrons stay on some of the same metals. An ionised one often settles at another site, and its main level then includes that move. Annealing, which wasn't done, would let an ionised one find lower sites and the glass close up further about it, and so raise its levels. A formation energy has the Fermi level at the conduction edge, counts O from ½O₂ and H from ½H₂ at rest, and has Kumagai and Oba's correction for a charge's images. A level (q/q′) is the Fermi level at which those charges tie. Levels are counted from the same method's conduction edge in the perfect cell, with its atoms at rest, so a negative one is in the gap and a positive one in the band. A site that has no such form, as one that traps nothing, has no value. Two sites of a cell that give the same values, as where they lead to one form, count once. The methods share their sites, so they can agree on a difference that is only the sites' scatter, and the margin is only about one standard error of a difference. From each method's conduction edge, 29 levels lay on average 0.57 eV higher in r²SCAN than in the RPA with G₀W₀'s edge, and 0.40 higher in HSE06 (19 and 14% of G₀W₀'s gap). DD-PBE0's and HISS's differed from the RPA's by 2 and 5% of it (root mean squares), though their gaps are 17% wider. In a larger sample r²SCAN's offset from the RPA was about 60% greater in Ga₂O₃ than in In-rich films, and HSE06's 35% (from seven and eight levels), so both probably understate a fall in levels with Ga. Shallow forms may ionise in a larger cell, and are commonest in films with little Ga. We found no measured thermodynamic level or formation energy of this defect in an amorphous film, so those and their trends with composition are unchecked. In crystalline ZnO, each method makes the vacancy deep, with no stable +1 charge, as is observed. Its filled level's depth there was 32% (1.0 eV) less than its absorption peak's energy in HSE06, which misses our bar of 0.8 eV, and 9 to 11% less in DD-PBE0 and HISS. With no bar set, 53 neutral vacancies' filled levels in amorphous InGaZnO₄ were compared with the mean optical depths of states in two sorts of transistor, which were put down to vacancies only by comparison with DFT. On average HSE06's were 17 and 31% too shallow, DD-PBE0's 36 and 13% too deep, and HISS's within 15%. HSE06's gap of amorphous InGaZnO₄ is 21% under measured ones, and DD-PBE0's and HISS's are 8 to 9% over."], "members": [{"member": "In:Ga:Zn = 1:0:1, cooled at 10 K/ps", "note": "Over 24 of 28 sites, with a standard error of about 0.08. At 6 of those 24 sites it rests on a form that is shallow in r²SCAN, with a filled level over the conduction edge or within 0.3 eV of it, and half or more of such forms ionised in a larger cell.", "r²SCAN": 3.36, "HSE06": 3.14, "DD-PBE0": 3.15, "HISS": 3.61, "HSE06, relaxed": 3.13}, {"member": "In:Ga:Zn = 2:1:2, cooled at 10 K/ps", "note": "Over 27 of 28 sites, with a standard error of about 0.07. At 5 of those 27 sites it rests on a form that is shallow in r²SCAN, with a filled level over the conduction edge or within 0.3 eV of it, and half or more of such forms ionised in a larger cell.", "r²SCAN": 3.67, "HSE06": 3.47, "DD-PBE0": 3.51, "HISS": 3.9, "HSE06, relaxed": 3.46}, {"member": "In:Ga:Zn = 1:1:1, cooled at 10 K/ps", "note": "Over 64 of 64 sites, with a standard error of about 0.06. At 6 of those 64 sites it rests on a form that is shallow in r²SCAN, with a filled level over the conduction edge or within 0.3 eV of it, and half or more of such forms ionised in a larger cell.", "r²SCAN": 3.7, "HSE06": 3.5, "DD-PBE0": 3.57, "HISS": 3.94, "HSE06, relaxed": 3.5}, {"member": "In:Ga:Zn = 1:2:1, cooled at 10 K/ps", "note": "Over 32 of 32 sites, with a standard error of about 0.05.", "r²SCAN": 3.79, "HSE06": 3.6, "DD-PBE0": 3.67, "HISS": 4.01, "HSE06, relaxed": 3.59}, {"member": "In:Ga:Zn = 1:4:1, cooled at 10 K/ps", "note": "Over 32 of 32 sites, with a standard error of about 0.07. At 1 of those 32 sites it rests on a form that is shallow in r²SCAN, with a filled level over the conduction edge or within 0.3 eV of it, and half or more of such forms ionised in a larger cell.", "r²SCAN": 3.88, "HSE06": 3.71, "DD-PBE0": 3.8, "HISS": 4.12, "HSE06, relaxed": 3.7}], "agreement": {"margin": 0.11, "all methods": {"on_each_member's_sign": {"agree": 5, "disagree": 0}, "on_each_pair's_order": {"agree": 6, "disagree": 0, "too_close_to_tell": 4}}, "HSE06 against r²SCAN": {"on_each_member's_sign": {"agree": 5, "disagree": 0}, "on_each_pair's_order": {"agree": 7, "disagree": 0, "too_close_to_tell": 3}, "mean_difference": -0.196, "mean_absolute_difference_as_percent_of_the_mean_size": 5.3, "mean_absolute_difference_in_changes_between_members_as_percent_of_their_mean_size": 9.5}, "DD-PBE0 against r²SCAN": {"on_each_member's_sign": {"agree": 5, "disagree": 0}, "on_each_pair's_order": {"agree": 7, "disagree": 0, "too_close_to_tell": 3}, "mean_difference": -0.14, "mean_absolute_difference_as_percent_of_the_mean_size": 3.8, "mean_absolute_difference_in_changes_between_members_as_percent_of_their_mean_size": 25.9}, "HISS against r²SCAN": {"on_each_member's_sign": {"agree": 5, "disagree": 0}, "on_each_pair's_order": {"agree": 6, "disagree": 0, "too_close_to_tell": 4}, "mean_difference": 0.236, "mean_absolute_difference_as_percent_of_the_mean_size": 6.4, "mean_absolute_difference_in_changes_between_members_as_percent_of_their_mean_size": 6.0}, "HSE06, relaxed against r²SCAN": {"on_each_member's_sign": {"agree": 5, "disagree": 0}, "on_each_pair's_order": {"agree": 7, "disagree": 0, "too_close_to_tell": 3}, "mean_difference": -0.204, "mean_absolute_difference_as_percent_of_the_mean_size": 5.5, "mean_absolute_difference_in_changes_between_members_as_percent_of_their_mean_size": 9.5}}}, {"quantity": "the mean over sites of the trapped electrons' Kohn–Sham level, where it's the highest filled one, at charge 0, from the conduction edge, in eV", "methods_and_checks": ["Plane-wave PAW DFT, in periodic amorphous cells of about 72 metal atoms that a learned potential quenched and r²SCAN relaxed. r²SCAN found the structures, and the hybrids are single points there. DD-PBE0 has 1/ε∞ of exact exchange, and HISS is a double range-separated hybrid. \"HSE06, relaxed\" is no single point, but has each structure converged again in HSE06. At each charge DFT relaxed starting structures about the site, and for a full shell that stayed there a learned potential proposed more. The lowest form at the site was taken, which needn't be the lowest in the cell. Where hops were searched, it then settled, step by step, into any lower minimum that it reaches with its electrons kept, either over less than 0.2 eV or, if that minimum is no hop away, by a way no higher than its lowest hop. Values are for the settled form unless they say otherwise. A vacancy lies at that O site of the perfect film which is left over when all O are matched to those by the least movement, so it can move while trapped electrons stay on some of the same metals. An ionised one often settles at another site, and its main level then includes that move. Annealing, which wasn't done, would let an ionised one find lower sites and the glass close up further about it, and so raise its levels. A formation energy has the Fermi level at the conduction edge, counts O from ½O₂ and H from ½H₂ at rest, and has Kumagai and Oba's correction for a charge's images. A level (q/q′) is the Fermi level at which those charges tie. Levels are counted from the same method's conduction edge in the perfect cell, with its atoms at rest, so a negative one is in the gap and a positive one in the band. A site that has no such form, as one that traps nothing, has no value. Two sites of a cell that give the same values, as where they lead to one form, count once. The methods share their sites, so they can agree on a difference that is only the sites' scatter, and the margin is only about one standard error of a difference. From each method's conduction edge, 29 levels lay on average 0.57 eV higher in r²SCAN than in the RPA with G₀W₀'s edge, and 0.40 higher in HSE06 (19 and 14% of G₀W₀'s gap). DD-PBE0's and HISS's differed from the RPA's by 2 and 5% of it (root mean squares), though their gaps are 17% wider. In a larger sample r²SCAN's offset from the RPA was about 60% greater in Ga₂O₃ than in In-rich films, and HSE06's 35% (from seven and eight levels), so both probably understate a fall in levels with Ga. Shallow forms may ionise in a larger cell, and are commonest in films with little Ga. We found no measured thermodynamic level or formation energy of this defect in an amorphous film, so those and their trends with composition are unchecked. In crystalline ZnO, each method makes the vacancy deep, with no stable +1 charge, as is observed. Its filled level's depth there was 32% (1.0 eV) less than its absorption peak's energy in HSE06, which misses our bar of 0.8 eV, and 9 to 11% less in DD-PBE0 and HISS. With no bar set, 53 neutral vacancies' filled levels in amorphous InGaZnO₄ were compared with the mean optical depths of states in two sorts of transistor, which were put down to vacancies only by comparison with DFT. On average HSE06's were 17 and 31% too shallow, DD-PBE0's 36 and 13% too deep, and HISS's within 15%. HSE06's gap of amorphous InGaZnO₄ is 21% under measured ones, and DD-PBE0's and HISS's are 8 to 9% over."], "members": [{"member": "In:Ga:Zn = 1:0:1, cooled at 10 K/ps", "note": "Over 23 of 28 sites, with a standard error of about 0.07. It leaves out any site whose level is buried in the valence band in one of these methods, and so may be too shallow. At 6 of those 23 sites it rests on a form that is shallow in r²SCAN, with a filled level over the conduction edge or within 0.3 eV of it, and half or more of such forms ionised in a larger cell.", "r²SCAN": -0.39, "HSE06": -0.92, "DD-PBE0": -1.55, "HISS": -1.38, "HSE06, relaxed": -1.03}, {"member": "In:Ga:Zn = 2:1:2, cooled at 10 K/ps", "note": "Over 26 of 28 sites, with a standard error of about 0.07. It leaves out any site whose level is buried in the valence band in one of these methods, and so may be too shallow. At 5 of those 26 sites it rests on a form that is shallow in r²SCAN, with a filled level over the conduction edge or within 0.3 eV of it, and half or more of such forms ionised in a larger cell.", "r²SCAN": -0.61, "HSE06": -1.18, "DD-PBE0": -1.94, "HISS": -1.7, "HSE06, relaxed": -1.26}, {"member": "In:Ga:Zn = 1:1:1, cooled at 10 K/ps", "note": "Over 62 of 64 sites, with a standard error of about 0.05. It leaves out any site whose level is buried in the valence band in one of these methods, and so may be too shallow. At 6 of those 62 sites it rests on a form that is shallow in r²SCAN, with a filled level over the conduction edge or within 0.3 eV of it, and half or more of such forms ionised in a larger cell.", "r²SCAN": -0.68, "HSE06": -1.27, "DD-PBE0": -2.11, "HISS": -1.77, "HSE06, relaxed": -1.36}, {"member": "In:Ga:Zn = 1:2:1, cooled at 10 K/ps", "note": "Over 27 of 32 sites, with a standard error of about 0.06. It leaves out any site whose level is buried in the valence band in one of these methods, and so may be too shallow.", "r²SCAN": -1.08, "HSE06": -1.76, "DD-PBE0": -2.71, "HISS": -2.35, "HSE06, relaxed": -1.8}, {"member": "In:Ga:Zn = 1:4:1, cooled at 10 K/ps", "note": "Over 29 of 32 sites, with a standard error of about 0.08. It leaves out any site whose level is buried in the valence band in one of these methods, and so may be too shallow. At 1 of those 29 sites it rests on a form that is shallow in r²SCAN, with a filled level over the conduction edge or within 0.3 eV of it, and half or more of such forms ionised in a larger cell.", "r²SCAN": -1.28, "HSE06": -1.96, "DD-PBE0": -2.98, "HISS": -2.57, "HSE06, relaxed": -2.01}], "agreement": {"margin": 0.11, "all methods": {"on_each_member's_sign": {"agree": 5, "disagree": 0}, "on_each_pair's_order": {"agree": 9, "disagree": 0, "too_close_to_tell": 1}}, "HSE06 against r²SCAN": {"on_each_member's_sign": {"agree": 5, "disagree": 0}, "on_each_pair's_order": {"agree": 9, "disagree": 0, "too_close_to_tell": 1}, "mean_difference": -0.61, "mean_absolute_difference_as_percent_of_the_mean_size": 75.5, "mean_absolute_difference_in_changes_between_members_as_percent_of_their_mean_size": 18.2}, "DD-PBE0 against r²SCAN": {"on_each_member's_sign": {"agree": 5, "disagree": 0}, "on_each_pair's_order": {"agree": 9, "disagree": 0, "too_close_to_tell": 1}, "mean_difference": -1.45, "mean_absolute_difference_as_percent_of_the_mean_size": 179.5, "mean_absolute_difference_in_changes_between_members_as_percent_of_their_mean_size": 61.3}, "HISS against r²SCAN": {"on_each_member's_sign": {"agree": 5, "disagree": 0}, "on_each_pair's_order": {"agree": 9, "disagree": 0, "too_close_to_tell": 1}, "mean_difference": -1.15, "mean_absolute_difference_as_percent_of_the_mean_size": 141.8, "mean_absolute_difference_in_changes_between_members_as_percent_of_their_mean_size": 34.7}, "HSE06, relaxed against r²SCAN": {"on_each_member's_sign": {"agree": 5, "disagree": 0}, "on_each_pair's_order": {"agree": 9, "disagree": 0, "too_close_to_tell": 1}, "mean_difference": -0.684, "mean_absolute_difference_as_percent_of_the_mean_size": 84.7, "mean_absolute_difference_in_changes_between_members_as_percent_of_their_mean_size": 11.1}}}, {"quantity": "the mean over sites of the barrier of the lowest hop found at charge +2 (the vacancy moves), in eV", "methods_and_checks": ["Plane-wave PAW DFT, in periodic amorphous cells of about 72 metal atoms that a learned potential quenched and r²SCAN relaxed. r²SCAN found the structures, and the hybrids are single points there. DD-PBE0 has 1/ε∞ of exact exchange, and HISS is a double range-separated hybrid. \"HSE06, relaxed\" is no single point, but has each structure converged again in HSE06. At each charge DFT relaxed starting structures about the site, and for a full shell that stayed there a learned potential proposed more. The lowest form at the site was taken, which needn't be the lowest in the cell. Where hops were searched, it then settled, step by step, into any lower minimum that it reaches with its electrons kept, either over less than 0.2 eV or, if that minimum is no hop away, by a way no higher than its lowest hop. Values are for the settled form unless they say otherwise. A vacancy lies at that O site of the perfect film which is left over when all O are matched to those by the least movement, so it can move while trapped electrons stay on some of the same metals. An ionised one often settles at another site, and its main level then includes that move. Annealing, which wasn't done, would let an ionised one find lower sites and the glass close up further about it, and so raise its levels. A hop moves an O or H by over 1.5 Å to another site, or changes what an H is bonded to. It keeps any trapped electrons at every minimum and saddle on its way, and in r²SCAN has a barrier back of at least 0.15 eV. Its barrier is r²SCAN's highest saddle over the start, with no zero-point energy or correction for images. Where it has several, those within 0.1 eV of that one were tested too, and some lower ones, as where its prefactor is large. Its rate adds the waiting time over any of them that lengthens the wait by a quarter or more in some method. An untested one may still be the slowest. A rate is along that one way, and counts no time in any minimum but the start. A hop's end may fall further. A single hop may be undone, so these aren't the activation energies of diffusion. A hop is a site's lowest of its sort in r²SCAN, even where the defect would sooner ionise. A site has no value where none of that sort was converged, and may have none where its search suggests a lower one, so those that have one needn't be typical. Nor has it one in a method in which the hop is shallow, with a filled level at its start or a counted saddle over the conduction edge or within 0.3 eV of it. Two sites of a cell that give the same values, as where they lead to one form, count once. The methods share their sites, so they can agree on a difference that is only the sites' scatter, and the margin is only about one standard error of a difference. Against the RPA at the same structures, 36 barriers of defects with H were on average 12% lower in r²SCAN, and 7 to 8% in HSE06 and DD-PBE0, while HISS's scattered by 12%. For 24 of bare vacancies, the root mean square difference was 5% in HSE06 and DD-PBE0, 10% in r²SCAN and 14% in HISS. Converged again in cells eight times as large, in r²SCAN at the lower cutoff, 61 barriers moved by 0.10 eV (root mean square; 12% of their mean), and most where the defect rearranges the film widely. Nine more had saddles whose filled level lay over r²SCAN's conduction edge or within 0.3 eV of it, and at least four of those ionised. Even with their electrons kept at the defect, the nine fell by 25% on average (17% in HSE06 at those structures), and two by over 75%. We found no measured barrier or rate that is known to be this defect's, so these values are unchecked. Models of films' anneals and transistors' drift that were built on like calculations have missed their tests against measurements."], "members": [{"member": "In:Ga:Zn = 1:0:1, cooled at 10 K/ps", "note": "Over 24 of 28 sites, with a standard error of about 0.06.", "r²SCAN": 0.5, "HSE06": 0.54, "DD-PBE0": 0.54, "HISS": 0.58, "HSE06, relaxed": 0.54}, {"member": "In:Ga:Zn = 2:1:2, cooled at 10 K/ps", "note": "Over 26 of 28 sites, with a standard error of about 0.07.", "r²SCAN": 0.58, "HSE06": 0.63, "DD-PBE0": 0.64, "HISS": 0.71, "HSE06, relaxed": 0.64}, {"member": "In:Ga:Zn = 1:1:1, cooled at 10 K/ps", "note": "Over 58 of 64 sites, with a standard error of about 0.04.", "r²SCAN": 0.58, "HSE06": 0.61, "DD-PBE0": 0.63, "HISS": 0.67, "HSE06, relaxed": 0.61}, {"member": "In:Ga:Zn = 1:2:1, cooled at 10 K/ps", "note": "Over 27 of 32 sites, with a standard error of about 0.06.", "r²SCAN": 0.53, "HSE06": 0.56, "DD-PBE0": 0.57, "HISS": 0.61, "HSE06, relaxed": 0.56}, {"member": "In:Ga:Zn = 1:4:1, cooled at 10 K/ps", "note": "Over 30 of 32 sites, with a standard error of about 0.05.", "r²SCAN": 0.62, "HSE06": 0.63, "DD-PBE0": 0.65, "HISS": 0.67, "HSE06, relaxed": 0.63}], "agreement": {"margin": 0.1, "all methods": {"on_each_member's_sign": {"agree": 5, "disagree": 0}, "on_each_pair's_order": {"agree": 0, "disagree": 0, "too_close_to_tell": 10}}, "HSE06 against r²SCAN": {"on_each_member's_sign": {"agree": 5, "disagree": 0}, "on_each_pair's_order": {"agree": 0, "disagree": 0, "too_close_to_tell": 10}, "mean_difference": 0.032, "mean_absolute_difference_as_percent_of_the_mean_size": 5.7, "mean_absolute_difference_in_changes_between_members_as_percent_of_their_mean_size": null}, "DD-PBE0 against r²SCAN": {"on_each_member's_sign": {"agree": 5, "disagree": 0}, "on_each_pair's_order": {"agree": 1, "disagree": 0, "too_close_to_tell": 9}, "mean_difference": 0.044, "mean_absolute_difference_as_percent_of_the_mean_size": 7.8, "mean_absolute_difference_in_changes_between_members_as_percent_of_their_mean_size": null}, "HISS against r²SCAN": {"on_each_member's_sign": {"agree": 5, "disagree": 0}, "on_each_pair's_order": {"agree": 0, "disagree": 0, "too_close_to_tell": 10}, "mean_difference": 0.086, "mean_absolute_difference_as_percent_of_the_mean_size": 15.3, "mean_absolute_difference_in_changes_between_members_as_percent_of_their_mean_size": null}, "HSE06, relaxed against r²SCAN": {"on_each_member's_sign": {"agree": 5, "disagree": 0}, "on_each_pair's_order": {"agree": 0, "disagree": 0, "too_close_to_tell": 10}, "mean_difference": 0.034, "mean_absolute_difference_as_percent_of_the_mean_size": 6.0, "mean_absolute_difference_in_changes_between_members_as_percent_of_their_mean_size": null}}}, {"quantity": "the mean over sites of log10 of the rate per second of the lowest hop found at charge +2 (the vacancy moves), at 400 °C", "methods_and_checks": ["Plane-wave PAW DFT, in periodic amorphous cells of about 72 metal atoms that a learned potential quenched and r²SCAN relaxed. r²SCAN found the structures, and the hybrids are single points there. DD-PBE0 has 1/ε∞ of exact exchange, and HISS is a double range-separated hybrid. \"HSE06, relaxed\" is no single point, but has each structure converged again in HSE06. At each charge DFT relaxed starting structures about the site, and for a full shell that stayed there a learned potential proposed more. The lowest form at the site was taken, which needn't be the lowest in the cell. Where hops were searched, it then settled, step by step, into any lower minimum that it reaches with its electrons kept, either over less than 0.2 eV or, if that minimum is no hop away, by a way no higher than its lowest hop. Values are for the settled form unless they say otherwise. A vacancy lies at that O site of the perfect film which is left over when all O are matched to those by the least movement, so it can move while trapped electrons stay on some of the same metals. An ionised one often settles at another site, and its main level then includes that move. Annealing, which wasn't done, would let an ionised one find lower sites and the glass close up further about it, and so raise its levels. A hop moves an O or H by over 1.5 Å to another site, or changes what an H is bonded to. It keeps any trapped electrons at every minimum and saddle on its way, and in r²SCAN has a barrier back of at least 0.15 eV. Its barrier is r²SCAN's highest saddle over the start, with no zero-point energy or correction for images. Where it has several, those within 0.1 eV of that one were tested too, and some lower ones, as where its prefactor is large. Its rate adds the waiting time over any of them that lengthens the wait by a quarter or more in some method. An untested one may still be the slowest. A rate is along that one way, and counts no time in any minimum but the start. A hop's end may fall further. A single hop may be undone, so these aren't the activation energies of diffusion. A hop is a site's lowest of its sort in r²SCAN, even where the defect would sooner ionise. A site has no value where none of that sort was converged, and may have none where its search suggests a lower one, so those that have one needn't be typical. Nor has it one in a method in which the hop is shallow, with a filled level at its start or a counted saddle over the conduction edge or within 0.3 eV of it. Rates are from harmonic transition-state theory with quantum modes and no thermal expansion, times Skodje and Truhlar's tunnelling factor for a parabolic barrier. A prefactor is one saddle's rate divided by exp(−barrier/kT), so it includes the zero-point energy, which the barrier leaves out. Every method's rate has r²SCAN's prefactor, in which any other mode within 15 cm⁻¹ of zero counts as 15. Two sites of a cell that give the same values, as where they lead to one form, count once. The methods share their sites, so they can agree on a difference that is only the sites' scatter, and the margin is only about one standard error of a difference. Against the RPA at the same structures, 36 barriers of defects with H were on average 12% lower in r²SCAN, and 7 to 8% in HSE06 and DD-PBE0, while HISS's scattered by 12%. For 24 of bare vacancies, the root mean square difference was 5% in HSE06 and DD-PBE0, 10% in r²SCAN and 14% in HISS. Converged again in cells eight times as large, in r²SCAN at the lower cutoff, 61 barriers moved by 0.10 eV (root mean square; 12% of their mean), and most where the defect rearranges the film widely. Nine more had saddles whose filled level lay over r²SCAN's conduction edge or within 0.3 eV of it, and at least four of those ionised. Even with their electrons kept at the defect, the nine fell by 25% on average (17% in HSE06 at those structures), and two by over 75%. We found no measured barrier or rate that is known to be this defect's, so these values are unchecked. Models of films' anneals and transistors' drift that were built on like calculations have missed their tests against measurements."], "members": [{"member": "In:Ga:Zn = 1:0:1, cooled at 10 K/ps", "note": "Over 22 of 28 sites, with a standard error of about 0.36. At 3 of the 28 sites the hop is too fast for the theory in some method, and the mean takes its formula's rate all the same, up to kT/h.", "r²SCAN": 9.3, "HSE06": 9.0, "DD-PBE0": 9.0, "HISS": 8.7, "HSE06, relaxed": 9.0}, {"member": "In:Ga:Zn = 2:1:2, cooled at 10 K/ps", "note": "Over 24 of 28 sites, with a standard error of about 0.50.", "r²SCAN": 8.6, "HSE06": 8.2, "DD-PBE0": 8.1, "HISS": 7.5, "HSE06, relaxed": 8.1}, {"member": "In:Ga:Zn = 1:1:1, cooled at 10 K/ps", "note": "Over 58 of 64 sites, with a standard error of about 0.24. At 1 of the 64 sites the hop is too fast for the theory in some method, and the mean takes its formula's rate all the same, up to kT/h.", "r²SCAN": 8.7, "HSE06": 8.5, "DD-PBE0": 8.4, "HISS": 8.0, "HSE06, relaxed": 8.5}, {"member": "In:Ga:Zn = 1:2:1, cooled at 10 K/ps", "note": "Over 27 of 32 sites, with a standard error of about 0.47. At 1 of the 32 sites the hop is too fast for the theory in some method, and the mean takes its formula's rate all the same, up to kT/h.", "r²SCAN": 8.9, "HSE06": 8.8, "DD-PBE0": 8.7, "HISS": 8.3, "HSE06, relaxed": 8.8}, {"member": "In:Ga:Zn = 1:4:1, cooled at 10 K/ps", "note": "Over 30 of 32 sites, with a standard error of about 0.37.", "r²SCAN": 8.5, "HSE06": 8.3, "DD-PBE0": 8.2, "HISS": 7.9, "HSE06, relaxed": 8.3}], "agreement": {"margin": 0.71, "all methods": {"on_each_member's_sign": {"agree": 5, "disagree": 0}, "on_each_pair's_order": {"agree": 0, "disagree": 0, "too_close_to_tell": 10}}, "HSE06 against r²SCAN": {"on_each_member's_sign": {"agree": 5, "disagree": 0}, "on_each_pair's_order": {"agree": 0, "disagree": 0, "too_close_to_tell": 10}, "mean_difference": -0.24, "mean_absolute_difference_as_percent_of_the_mean_size": 2.7, "mean_absolute_difference_in_changes_between_members_as_percent_of_their_mean_size": null}, "DD-PBE0 against r²SCAN": {"on_each_member's_sign": {"agree": 5, "disagree": 0}, "on_each_pair's_order": {"agree": 1, "disagree": 0, "too_close_to_tell": 9}, "mean_difference": -0.32, "mean_absolute_difference_as_percent_of_the_mean_size": 3.6, "mean_absolute_difference_in_changes_between_members_as_percent_of_their_mean_size": null}, "HISS against r²SCAN": {"on_each_member's_sign": {"agree": 5, "disagree": 0}, "on_each_pair's_order": {"agree": 1, "disagree": 0, "too_close_to_tell": 9}, "mean_difference": -0.72, "mean_absolute_difference_as_percent_of_the_mean_size": 8.2, "mean_absolute_difference_in_changes_between_members_as_percent_of_their_mean_size": null}, "HSE06, relaxed against r²SCAN": {"on_each_member's_sign": {"agree": 5, "disagree": 0}, "on_each_pair's_order": {"agree": 0, "disagree": 0, "too_close_to_tell": 10}, "mean_difference": -0.26, "mean_absolute_difference_as_percent_of_the_mean_size": 3.0, "mean_absolute_difference_in_changes_between_members_as_percent_of_their_mean_size": null}}}, {"quantity": "the mean over sites of the barrier of the lowest hop found at charge 0 (the vacancy moves), in eV", "methods_and_checks": ["Plane-wave PAW DFT, in periodic amorphous cells of about 72 metal atoms that a learned potential quenched and r²SCAN relaxed. r²SCAN found the structures, and the hybrids are single points there. DD-PBE0 has 1/ε∞ of exact exchange, and HISS is a double range-separated hybrid. \"HSE06, relaxed\" is no single point, but has each structure converged again in HSE06. At each charge DFT relaxed starting structures about the site, and for a full shell that stayed there a learned potential proposed more. The lowest form at the site was taken, which needn't be the lowest in the cell. Where hops were searched, it then settled, step by step, into any lower minimum that it reaches with its electrons kept, either over less than 0.2 eV or, if that minimum is no hop away, by a way no higher than its lowest hop. Values are for the settled form unless they say otherwise. A vacancy lies at that O site of the perfect film which is left over when all O are matched to those by the least movement, so it can move while trapped electrons stay on some of the same metals. An ionised one often settles at another site, and its main level then includes that move. Annealing, which wasn't done, would let an ionised one find lower sites and the glass close up further about it, and so raise its levels. A hop moves an O or H by over 1.5 Å to another site, or changes what an H is bonded to. It keeps any trapped electrons at every minimum and saddle on its way, and in r²SCAN has a barrier back of at least 0.15 eV. Its barrier is r²SCAN's highest saddle over the start, with no zero-point energy or correction for images. Where it has several, those within 0.1 eV of that one were tested too, and some lower ones, as where its prefactor is large. Its rate adds the waiting time over any of them that lengthens the wait by a quarter or more in some method. An untested one may still be the slowest. A rate is along that one way, and counts no time in any minimum but the start. A hop's end may fall further. A single hop may be undone, so these aren't the activation energies of diffusion. A hop is a site's lowest of its sort in r²SCAN, even where the defect would sooner ionise. A site has no value where none of that sort was converged, and may have none where its search suggests a lower one, so those that have one needn't be typical. Nor has it one in a method in which the hop is shallow, with a filled level at its start or a counted saddle over the conduction edge or within 0.3 eV of it. Two sites of a cell that give the same values, as where they lead to one form, count once. The methods share their sites, so they can agree on a difference that is only the sites' scatter, and the margin is only about one standard error of a difference. Against the RPA at the same structures, 36 barriers of defects with H were on average 12% lower in r²SCAN, and 7 to 8% in HSE06 and DD-PBE0, while HISS's scattered by 12%. For 24 of bare vacancies, the root mean square difference was 5% in HSE06 and DD-PBE0, 10% in r²SCAN and 14% in HISS. Converged again in cells eight times as large, in r²SCAN at the lower cutoff, 61 barriers moved by 0.10 eV (root mean square; 12% of their mean), and most where the defect rearranges the film widely. Nine more had saddles whose filled level lay over r²SCAN's conduction edge or within 0.3 eV of it, and at least four of those ionised. Even with their electrons kept at the defect, the nine fell by 25% on average (17% in HSE06 at those structures), and two by over 75%. We found no measured barrier or rate that is known to be this defect's, so these values are unchecked. Models of films' anneals and transistors' drift that were built on like calculations have missed their tests against measurements."], "members": [{"member": "In:Ga:Zn = 1:0:1, cooled at 10 K/ps", "note": "Over 8 of 28 sites, with a standard error of about 0.14. In r²SCAN the defect would probably ionise first at 8 of them, and the hop is shallow at 7 of them, where a larger cell would probably lower its barrier.", "DD-PBE0": 1.89, "HISS": 2.07}, {"member": "In:Ga:Zn = 2:1:2, cooled at 10 K/ps", "note": "Over 15 of 28 sites, with a standard error of about 0.13. In r²SCAN the defect would probably ionise first at 15 of them, and the hop is shallow at 15 of them, where a larger cell would probably lower its barrier.", "DD-PBE0": 2.09}, {"member": "In:Ga:Zn = 1:1:1, cooled at 10 K/ps", "note": "Over 44 of 64 sites, with a standard error of about 0.10. In r²SCAN the defect would probably ionise first at 38 of them, and the hop is shallow at 34 of them, where a larger cell would probably lower its barrier.", "DD-PBE0": 1.75}, {"member": "In:Ga:Zn = 1:2:1, cooled at 10 K/ps", "note": "Over 26 of 32 sites, with a standard error of about 0.12. In r²SCAN the defect would probably ionise first at 24 of them, and the hop is shallow at 13 of them, where a larger cell would probably lower its barrier.", "DD-PBE0": 1.93}, {"member": "In:Ga:Zn = 1:4:1, cooled at 10 K/ps", "note": "Over 20 of 32 sites, with a standard error of about 0.15. In r²SCAN the defect would probably ionise first at 17 of them, and the hop is shallow at 12 of them, where a larger cell would probably lower its barrier.", "DD-PBE0": 2.04, "HISS": 2.29}], "agreement": {"margin": 0.21, "HISS against DD-PBE0": {"on_each_member's_sign": {"agree": 2, "disagree": 0}, "on_each_pair's_order": {"agree": 0, "disagree": 0, "too_close_to_tell": 1}, "mean_difference": 0.215, "mean_absolute_difference_as_percent_of_the_mean_size": 10.9, "mean_absolute_difference_in_changes_between_members_as_percent_of_their_mean_size": null}}}, {"quantity": "the mean over sites of log10 of the rate per second of the lowest hop found at charge 0 (the vacancy moves), at 400 °C", "methods_and_checks": ["Plane-wave PAW DFT, in periodic amorphous cells of about 72 metal atoms that a learned potential quenched and r²SCAN relaxed. r²SCAN found the structures, and the hybrids are single points there. DD-PBE0 has 1/ε∞ of exact exchange, and HISS is a double range-separated hybrid. \"HSE06, relaxed\" is no single point, but has each structure converged again in HSE06. At each charge DFT relaxed starting structures about the site, and for a full shell that stayed there a learned potential proposed more. The lowest form at the site was taken, which needn't be the lowest in the cell. Where hops were searched, it then settled, step by step, into any lower minimum that it reaches with its electrons kept, either over less than 0.2 eV or, if that minimum is no hop away, by a way no higher than its lowest hop. Values are for the settled form unless they say otherwise. A vacancy lies at that O site of the perfect film which is left over when all O are matched to those by the least movement, so it can move while trapped electrons stay on some of the same metals. An ionised one often settles at another site, and its main level then includes that move. Annealing, which wasn't done, would let an ionised one find lower sites and the glass close up further about it, and so raise its levels. A hop moves an O or H by over 1.5 Å to another site, or changes what an H is bonded to. It keeps any trapped electrons at every minimum and saddle on its way, and in r²SCAN has a barrier back of at least 0.15 eV. Its barrier is r²SCAN's highest saddle over the start, with no zero-point energy or correction for images. Where it has several, those within 0.1 eV of that one were tested too, and some lower ones, as where its prefactor is large. Its rate adds the waiting time over any of them that lengthens the wait by a quarter or more in some method. An untested one may still be the slowest. A rate is along that one way, and counts no time in any minimum but the start. A hop's end may fall further. A single hop may be undone, so these aren't the activation energies of diffusion. A hop is a site's lowest of its sort in r²SCAN, even where the defect would sooner ionise. A site has no value where none of that sort was converged, and may have none where its search suggests a lower one, so those that have one needn't be typical. Nor has it one in a method in which the hop is shallow, with a filled level at its start or a counted saddle over the conduction edge or within 0.3 eV of it. Rates are from harmonic transition-state theory with quantum modes and no thermal expansion, times Skodje and Truhlar's tunnelling factor for a parabolic barrier. A prefactor is one saddle's rate divided by exp(−barrier/kT), so it includes the zero-point energy, which the barrier leaves out. Every method's rate has r²SCAN's prefactor, in which any other mode within 15 cm⁻¹ of zero counts as 15. Two sites of a cell that give the same values, as where they lead to one form, count once. The methods share their sites, so they can agree on a difference that is only the sites' scatter, and the margin is only about one standard error of a difference. Against the RPA at the same structures, 36 barriers of defects with H were on average 12% lower in r²SCAN, and 7 to 8% in HSE06 and DD-PBE0, while HISS's scattered by 12%. For 24 of bare vacancies, the root mean square difference was 5% in HSE06 and DD-PBE0, 10% in r²SCAN and 14% in HISS. Converged again in cells eight times as large, in r²SCAN at the lower cutoff, 61 barriers moved by 0.10 eV (root mean square; 12% of their mean), and most where the defect rearranges the film widely. Nine more had saddles whose filled level lay over r²SCAN's conduction edge or within 0.3 eV of it, and at least four of those ionised. Even with their electrons kept at the defect, the nine fell by 25% on average (17% in HSE06 at those structures), and two by over 75%. We found no measured barrier or rate that is known to be this defect's, so these values are unchecked. Models of films' anneals and transistors' drift that were built on like calculations have missed their tests against measurements."], "members": [{"member": "In:Ga:Zn = 1:0:1, cooled at 10 K/ps", "note": "Over 8 of 28 sites, with a standard error of about 1.06. In r²SCAN the defect would probably ionise first at 8 of them, and the hop is shallow at 7 of them, where a larger cell would probably lower its barrier.", "DD-PBE0": -0.6, "HISS": -2.0}, {"member": "In:Ga:Zn = 2:1:2, cooled at 10 K/ps", "note": "Over 15 of 28 sites, with a standard error of about 0.98. In r²SCAN the defect would probably ionise first at 15 of them, and the hop is shallow at 15 of them, where a larger cell would probably lower its barrier.", "DD-PBE0": -1.4}, {"member": "In:Ga:Zn = 1:1:1, cooled at 10 K/ps", "note": "Over 44 of 64 sites, with a standard error of about 0.66. In r²SCAN the defect would probably ionise first at 38 of them, and the hop is shallow at 34 of them, where a larger cell would probably lower its barrier.", "DD-PBE0": 0.7}, {"member": "In:Ga:Zn = 1:2:1, cooled at 10 K/ps", "note": "Over 25 of 32 sites, with a standard error of about 0.84. In r²SCAN the defect would probably ionise first at 23 of them, and the hop is shallow at 12 of them, where a larger cell would probably lower its barrier.", "DD-PBE0": -0.3}, {"member": "In:Ga:Zn = 1:4:1, cooled at 10 K/ps", "note": "Over 20 of 32 sites, with a standard error of about 1.04. In r²SCAN the defect would probably ionise first at 17 of them, and the hop is shallow at 12 of them, where a larger cell would probably lower its barrier.", "DD-PBE0": -1.0, "HISS": -2.9}], "agreement": {"margin": 1.5, "HISS against DD-PBE0": {"on_each_member's_sign": {"agree": 0, "disagree": 0, "too_close_to_tell": 2}, "on_each_pair's_order": {"agree": 0, "disagree": 0, "too_close_to_tell": 1}, "mean_difference": -1.65, "mean_absolute_difference_as_percent_of_the_mean_size": null, "mean_absolute_difference_in_changes_between_members_as_percent_of_their_mean_size": null}}}]}